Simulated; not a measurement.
{"formula": "TbGa3", "space_group": "P6_3/mmc", "property": "relaxed structure and formation energy", "method": {"name": "r²SCAN", "program": "our DFT code", "known_error": "On compounds of trivalent lanthanides with 4f in the core in our tests, it missed measured volumes by 1.5% and five formation enthalpies by 0.1 eV per atom on average. Its competing phases and elements may have used one too. Put on one zero, their energies agreed within 0.13 meV per atom in nine of ten, but about one magnetic run in fifty ended in another state."}, "notes": ["A learned potential took the relaxation's first steps, and DFT finished it. No distortion of lower symmetry was looked for, except any that an order of spins or orbitals brings, so the crystal may be unstable against one.", "The hull is built from a list of measured and predicted phases of these elements, in the same method. Most of those were relaxed by a learned potential and then loosely by DFT, which in a few left the potential's cell as it was.", "The states at the Fermi level are averaged over about 0.1 eV.", "The relaxed crystal is itself among the listed phases, one from the Materials Project.", "Tb is calculated as trivalent, with its 4f electrons held in the core, so their moment and levels are left out. Its PAW file is pslibrary's, regenerated with an added f projector that was set by agreement with VASP.", "Holding 4f in the core leaves false steps in formation energy from one lanthanide to the next. The energy above the hull mostly cancels these steps. A frozen 4f shell overstates the lanthanides' contraction. In our r²SCAN tests against measured cells, insulators' volumes were typically 2% too large with Pr or Nd and 1 to 2% too small with Dy to Tm, against 0.5% too large with Y, La or Lu."], "values": {"formation_energy_eV_per_atom": -0.603, "energy_above_hull_meV_per_atom": 0, "band_gap_eV": 0.0, "states_at_fermi_level_per_eV_per_atom": 0.25, "unenhanced_sommerfeld_coefficient_mJ_per_K2_per_mol_of_atoms": 0.58, "density_g_per_cm3": 7.98, "volume_Å3_per_atom": 19.16, "magnetic_order_without_4f_moments": "none", "dimensions_of_bonding": 3, "is_polar": false, "nearest_neighbours_Å": {"Ga–Ga": 2.73, "Tb–Ga": 3.04}, "neighbours": {"Tb": "12 Ga (6 at 3.04 and 6 at 3.15 Å) [distorted anticuboctahedron]", "Ga": "6 Ga (2 at 2.73 and 4 at 2.74 Å) and 4 Tb (2 at 3.04 and 2 at 3.15 Å)"}, "lowest_mixture_of_other_formulas": [{"formula": "TbGa2", "space_group": "P6/mmm", "share_of_atoms": 0.562, "formation_energy_eV_per_atom": -0.785, "structure_is_from": "the Materials Project"}, {"formula": "TbGa6", "space_group": "P4/nbm", "share_of_atoms": 0.438, "formation_energy_eV_per_atom": -0.357, "structure_is_from": "the Materials Project"}], "energy_above_that_mixture_meV_per_atom": -5}, "measured": ["Measured on TbGa3 (Pm-3m): volume 19.67 Å³/atom (diffraction)."], "structure": {"cell": {"a": 6.286, "c": 4.478}, "sites": [["Tb", "2c", "1/3", "2/3", 0.25], ["Ga", "6h", 0.8552, 0.7104, 0.25]], "relaxed_in": "r²SCAN", "before_relaxation": {"source": "a calculated one from the Materials Project", "space_group": "P6_3/mmc", "cell": {"a": 6.28, "c": 4.486}, "sites": [["Tb", "2c", "1/3", "2/3", 0.25], ["Ga", "6h", 0.8554, 0.7108, 0.25]]}}, "notes_on_the_results": {"notes": ["The formation energy is relative to hcp Tb (taken without spin, though weak 5d moments would lower it by about 20 meV per atom) and α-Ga.", "Another structure of this formula, in space group P6_3/mmc too but with its atoms arranged differently, lies 11 meV per atom above the crystal.", "No moments survive from a start with parallel spins.", "Its electrons could fill whole bands, but these overlap the next by at least 1.44 eV."]}, "run_times": {"relaxation_and_ground_state": ["The learned potential PET-OMat, first guess at the structure, which DFT may not use (8 atoms): 8 s on 4 vCPUs (AMD EPYC).", "Our DFT code, r²SCAN single point, 4 runs (8 atoms): from 7 s (80 k-points, spin-polarised) to 12 s (288 k-points, spin-polarised, light settings) on 4 vCPUs (AMD EPYC), summing to 38 s.", "Our DFT code, r²SCAN relaxation (8 atoms, 288 k-points, 6 steps): 16 s on 4 vCPUs (AMD EPYC).", "Our DFT code, r²SCAN relaxation (8 atoms, 704 k-points, 4 steps): 9 s on 16 vCPUs (AMD EPYC).", "Our DFT code, r²SCAN single point with band energies (8 atoms, 441 k-points, bands at 152 k-points): 14 s on 4 vCPUs (AMD EPYC).", "Together these used 7.5 vCPU-minutes."]}}